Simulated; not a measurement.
{"formula": "Ru2HfAl", "space_group": "P4/mmm", "property": "optical response and colour of a metal", "method": {"name": "r²SCAN", "program": "dft", "known_error": "In our tests on 21 metals, its reflectance near 633 nm missed the measured one by 4 percentage points in the median, but by 19 to 28 in copper, TiN and AuAl₂, and in an earlier test by 38 in VN."}, "notes": ["The spectrum is that of independent particles, without local fields or spin–orbit coupling. The free electrons' damping isn't calculated, but taken as 0.1 eV. The transitions between bands are smeared by 0.1 eV, and their lifetimes, which would smooth peaks and dips, are left out.", "A reflectance is a flat surface's at normal incidence, and the colour is that of its mirror reflection in daylight. They and ε are means over polarisations. The film is free-standing and has that mean ε, and the sunlight is AM1.5G. The sphere is far smaller than the wavelength, and a value for a range is a mean over photon energy. The dip is the lowest clear local minimum from 390 to 750 nm, and its place is only rough.", "The lowest plasmon is taken as the first energy at which ε₁ rises through zero with an ε₂ under 2, or under 5 if that zero is sharp. The strongest peak of energy loss can lie far higher. Over 8 eV ε₁ often grazes zero, so the plasmon can be many eV wide, and another zero could have counted. Its energy hasn't been tested against measurement."], "structure": {"cell": {"a": 4.365, "c": 3.167}, "sites": [["Ru", "2e", 0, 0.5, 0.5], ["Hf", "1a", 0, 0, 0], ["Al", "1c", 0.5, 0.5, 0]], "relaxed_in": "r²SCAN", "starting_structure": "a calculated one from the Alexandria database"}, "values": {"unscreened_plasma_energy_of_free_electrons_eV": 5.34, "least_unscreened_plasma_energy_over_polarisations_eV": 4.82, "polarisation_of_plasmon_and_onset": "along c", "lowest_plasmon_eV": 16.35, "interband_onset_eV": null, "reflectance_percent": {"450 nm": 43, "550 nm": 40, "633 nm": 35, "650 nm": 35}, "permittivity_at_633_nm": {"ε1": 9.3, "ε2": 10}, "dip_in_reflectance": {"wavelength_nm": 660, "reflectance_percent": 35}, "interband_ε2": {"0.5 eV": 35, "0.75 eV": 16, "1 eV": 5.7, "1.25 eV": 9.4, "1.5 eV": 11, "2 eV": 10, "3 eV": 15, "5 eV": 15}, "colour_CIELAB": {"L*": 69, "a*": -2, "b*": -4, "C*": 5}, "sunlight_absorbed_by_an_opaque_piece_percent": 50, "daylight_through_a_10_nm_film_percent": 33, "width_of_hyperbolic_range_eV": 0.0, "absorption_of_a_small_sphere_in_water_um2_per_um3": {"400 to 700 nm": 9.5, "700 to 1350 nm": 9.9}, "mean_interband_ε2_from_800_to_2500_nm": 13}, "ground_state": {"method": "r²SCAN", "program": "dft", "energy_above_hull_meV_per_atom": 4, "magnetic_order": "none"}, "notes_on_the_results": {"notes": ["The free electrons' plasma energy is 5.34 eV (4.8 across c and 6.3 along c). The plasmon is given for light polarised along c, where the crystal conducts best. That polarisation's ε₁ first rises through zero at 1.75 eV, but with an ε₂ of 6.4 that is too damped to count as a plasmon. The lowest zero that is sharp, or has little loss, is the plasmon at 16.35 eV.", "Up to 8 eV, the mean ε₂ of the transitions between bands has a local peak of 22 at 3.9 eV. For light polarised along c, the ε₂ of the transitions between bands is already over 1 at 0.3 eV, the lowest energy that is looked at, so no onset is given. A clear window, in which it stays under 1 just above the plasmon, is looked for only where the plasmon lies under 5 eV.", "At 633 nm, by axis, ε is 12 + 13i across c and 3.8 + 5.1i along c. Depending on the polarisation, it reflects 41% across c and 24% along c, a contrast of 17 points.", "Between 0.5 and 5 eV, a small sphere of it in water absorbs with its most prominent peak at 1.67 eV, where its cross-section for each volume is 13 μm² per μm³ and ε is −1.7 + 7.1i for the polarisation that absorbs most. By 5 eV that cross-section has risen further, to 33. The sphere's plasmon needs ε₁ near −3.5 and a small ε₂.", "From 3.92 eV to 4.56 eV, ε₁ is negative for one polarisation and positive for another, and that is the widest of several such stretches. But to count as hyperbolic it has to be larger in size than ε₂ in both, and no such range is 0.05 eV wide. Within that stretch it comes nearest at 4.06 eV, where ε is 4.1 + 20i across c and −4.5 + 22i along c."]}, "run_times": {"this_property": ["r²SCAN single point with independent-particle optics (4 atoms, 900 k-points, 225-point k-mesh for the optics, 66 bands, k·p interpolation between the k-points): 36 s on 4 vCPUs (AMD EPYC)."]}}